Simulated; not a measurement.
{"formula": "Y2CoZnC", "space_group": "P4/mmm", "property": "electric field gradients and quadrupole couplings", "method": {"name": "r²SCAN", "program": "dft", "known_error": "In our tests on 74 crystals, none a known magnet or with a U, 83 quadrupole couplings lay typically 10% from the measured ones, but small ones can be far off, and in four salts with nearly degenerate d orbitals Fe's Mössbauer splittings were mostly 1.6 to 3 times too large."}, "notes": ["The gradients are for atoms at rest. Vzz is the tensor's principal value of largest size. A coupling is the size of eQVzz/h, for the isotope's tabulated quadrupole moment Q (Stone, IAEA, INDC(NDS)-0833, 2021).", "The gradients are those of the magnetic state, whose order, uneven filling of the orbitals or slight distortion can give a site a gradient or an asymmetry that the structure's symmetry forbids. Where it makes a site's atoms differ, the largest is given. An NQR line leaves out the hyperfine field of that order, which would split it.", "The remaining notes are on the crystal's structure and ground state.", "r²SCAN puts the magnetic metals Cr, Fe and Co too low in energy beside many of their compounds, so one that has been made can seem unstable, most of all where that element is among its competing phases.", "r²SCAN can give a metal moments that are too large, or that the real one lacks, and can choose the wrong order."], "caution": "Some of these results are doubtful; see the notes after them.", "structure": {"cell": {"a": 4.986, "c": 3.63}, "sites": [["Y", "2e", 0, 0.5, 0.5], ["Co", "1a", 0, 0, 0], ["Zn", "1c", 0.5, 0.5, 0], ["C", "1b", 0, 0, 0.5]], "relaxed_in": "r²SCAN", "starting_structure": "a calculated one from the Open Quantum Materials Database"}, "values": {"sites": {"Y": {"Vzz_1e21_V_per_m2": -14.7, "asymmetry": 0.35}, "Co": {"Vzz_1e21_V_per_m2": -8.44, "asymmetry": 0.0, "Vzz_axis": "along c (towards a neighbouring C)", "isotope": "59Co", "quadrupole_coupling_size_MHz": 85.7, "highest_NQR_line_MHz": 18.4}, "Zn": {"Vzz_1e21_V_per_m2": -1.64, "asymmetry": 0.0, "isotope": "67Zn", "quadrupole_coupling_size_MHz": 4.85, "highest_NQR_line_MHz": 1.45}, "C": {"Vzz_1e21_V_per_m2": -2.57, "asymmetry": 0.0}}}, "ground_state": {"method": "r²SCAN", "program": "dft", "energy_above_hull_meV_per_atom": 3, "magnetic_order": "antiferromagnetic"}, "notes_on_the_results": {"notes": ["By Löwdin's projections, Co's d orbitals hold 7.69 electrons, and dxy + dx²−y² − (dxz + dyz)/2 − dz² is +0.46, with z along the axis of Vzz. These counts move charge from anions to cations, so they compare only between sites with like neighbours, and to about 0.03 electron. A positive imbalance makes Vzz more positive, but uneven p orbitals, which aren't counted, often outweigh it.", "At Y, Zn and C, a coarser mesh of k-points may change the gradient by up to a quarter, or by 0.04 × 10²¹ V/m² where it is small."]}, "run_times": {"this_property": ["r²SCAN single point with electric field gradients, 2 runs (10 atoms, spin-polarised): 25 s (972 k-points) and 48 s (2,268 k-points) on 16 vCPUs (AMD EPYC).", "r²SCAN single point (10 atoms, 490 k-points, spin-polarised): 18 s on 16 vCPUs (AMD EPYC).", "Together these used 24 vCPU-minutes."]}}